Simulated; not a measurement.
{"material": "amorphous Ta₆₈Hf₁₈Y₁₄ oxide", "family": "amorphous high-κ oxides", "design": {"base": "Ta", "second": "Hf", "second_percent": 18, "third": "Y", "third_percent": 14, "fourth": null, "fourth_percent": 0, "nitrogen": 0}, "nominal_atomic_percent": {"Hf": 5.5, "O": 69.42, "Ta": 20.8, "Y": 4.28}, "method": "One cell of this glass, which learned potentials quenched from the melt and DFT then relaxed. One cell's values scatter about the glass's. Springs kept the hot anions from pairing. So fast a quench leaves more disorder than a real glass has, and the composition may really crystallise or unmix. VASP then calculated the cells in r²SCAN+rVV10 at one k-point, without spin. A learned potential proposes how the ions follow a strain or a field, and directions in which it slides are pinned. That can leave one cell's modulus a fifth too high. The moduli are Voigt's averages, an upper bound. Neighbours are counted within 1.32 times the cation's usual distance to its three nearest anions, and their means are over the cations. The mean bond length averages each kind of bond's median. The formation energy is from the elements' crystals and molecules, with no correction. The electrons' responses are plain r²SCAN's. The spectrum is of independent electrons on a finer mesh, with the empty bands raised by HSE06's shift. Tauc's line is fitted where α is 30,000 to 200,000 per cm, and no gap is given where it ends well below the cells' lowest transitions. The index is at 633 nm, from ε∞ in a finite field, with that spectrum's dispersion.", "check_against_measurements": {"summary": "Against measurements on dense films and bulk glasses of oxides and oxynitrides, this method's mean error, and its root-mean-square error in a change, were: density 1% low and 5% (45 cases); Young's modulus 18% low and 21% (29 cases); index 1% high and 3% (34 cases); dielectric constant κ 3% low and 37% (76 cases); Tauc gap 13% low and 23% (31 cases, and 1 with no value). Over amorphous materials of all sorts, they were 1% high and 2% for 50 bond lengths, and 1% high and 13% for 53 coordination numbers. No formation energy or thermal conductivity was compared.", "properties": {"density": {"bar": "met", "least_change_taken_as_resolved": "12%"}, "Young's modulus": {"bar": "missed, with an error in a change of 21% (23% among films), against a bar of 11% and 64% for predicting no change", "least_change_taken_as_resolved": "26%"}, "refractive index": {"bar": "missed, with an error in a change of 4.1% among films, against a bar of 3.5% and 19% for predicting no change", "least_change_taken_as_resolved": "7%"}, "dielectric constant κ": {"bar": "missed, with an error in a change of 37% (45% among films), against a bar of 15% and 90% for predicting no change", "least_change_taken_as_resolved": "57%"}, "Tauc gap": {"bar": "missed, with an error in a change of 23%, against a bar of 9% and 39% for predicting no change", "least_change_taken_as_resolved": "26%"}, "mean bond length": {"bar": "missed, with an error in a change of 2.7% among films, against a bar of 2% and 22% for predicting no change", "least_change_taken_as_resolved": "4%"}, "mean coordination number": {"bar": "missed, with an error in a change of 13% (15% among films), against a bar of 10% and 69% for predicting no change", "least_change_taken_as_resolved": "17%"}}}, "atoms_in_the_cell": {"Hf": 5, "O": 70, "Ta": 21, "Y": 5}, "density_g_per_cm3": 7.521, "youngs_modulus_gpa": 101.208, "mean_coordination": 6.0, "mean_bond_length_angstrom": 2.054, "formation_energy_ev_per_atom": -3.24, "bulk_modulus_gpa": 92.556, "shear_modulus_gpa": 38.402, "failures": [], "structure_from_the_learned_potential": {"cubic_cell_side_angstrom": 11.169, "positions_angstrom": {"Hf": [[5.63, 5.088, 8.337], [7.921, 6.165, 10.878], [1.02, 3.954, 5.594], [4.835, 10.551, 9.124], [10.47, 5.694, 1.722]], "O": [[0.566, 6.876, 2.825], [3.532, 1.5, 3.06], [9.016, 0.13, 7.309], [6.212, 0.42, 4.479], [0.709, 1.245, 2.679], [9.708, 1.946, 9.166], [8.77, 2.402, 6.353], [4.288, 6.62, 7.845], [9.511, 7.475, 5.34], [3.157, 9.989, 8.078], [6.04, 3.25, 4.792], [3.624, 4.445, 1.877], [7.039, 4.408, 0.292], [5.807, 2.391, 1.993], [2.746, 3.22, 5.667], [7.939, 10.636, 0.583], [6.209, 5.466, 6.413], [1.231, 5.144, 0.945], [4.482, 1.294, 8.906], [2.255, 6.624, 9.771], [8.665, 6.658, 1.812], [4.95, 10.874, 11.111], [10.205, 9.072, 1.702], [8.466, 1.851, 3.72], [7.203, 3.719, 8.466], [5.353, 8.107, 2.958], [1.971, 1.587, 9.579], [4.246, 8.611, 9.887], [6.723, 7.704, 0.865], [10.082, 3.948, 2.558], [9.329, 5.706, 6.95], [1.063, 9.646, 3.053], [2.887, 8.148, 6.471], [2.361, 10.853, 5.065], [6.53, 1.42, 6.973], [4.252, 3.646, 7.941], [7.319, 7.76, 7.04], [9.652, 8.67, 7.837], [6.758, 6.311, 9.381], [1.449, 4.44, 3.634], [7.926, 8.859, 2.982], [7.876, 9.821, 5.372], [1.808, 4.097, 9.085], [5.694, 10.557, 2.339], [6.697, 7.516, 4.713], [7.946, 5.577, 4.077], [0.609, 0.074, 7.174], [1.122, 8.415, 8.108], [10.924, 2.516, 4.802], [3.149, 10.596, 1.807], [0.189, 7.235, 0.246], [2.799, 7.546, 1.666], [9.646, 1.614, 1.169], [8.832, 8.094, 10.581], [4.643, 4.398, 10.292], [1.423, 9.455, 11.116], [11.134, 3.596, 10.511], [4.151, 2.269, 0.206], [0.826, 5.875, 6.231], [10.312, 0.064, 4.758], [7.389, 1.179, 9.8], [0.393, 8.762, 5.759], [6.595, 10.037, 8.364], [10.949, 6.386, 8.803], [10.201, 10.74, 10.234], [9.808, 5.445, 10.977], [4.975, 9.356, 5.337], [0.225, 2.769, 7.203], [3.561, 5.923, 4.09], [5.864, 5.374, 2.302]], "Ta": [[6.273, 9.65, 4.12], [4.694, 0.827, 1.537], [5.344, 3.952, 0.921], [2.354, 5.726, 2.606], [10.146, 2.183, 2.999], [0.483, 2.559, 9.102], [10.766, 7.127, 6.877], [7.122, 1.868, 5.149], [3.052, 7.841, 8.588], [8.415, 8.915, 1.063], [6.919, 6.791, 2.873], [1.812, 9.773, 6.573], [7.839, 2.06, 8.148], [9.015, 0.799, 10.785], [3.59, 2.83, 9.456], [7.888, 6.261, 5.863], [2.076, 0.134, 3.237], [0.676, 5.466, 10.202], [8.006, 9.479, 7.25], [1.106, 8.5, 1.441], [10.387, 1.072, 6.299]], "Y": [[4.622, 8.82, 1.004], [10.863, 8.723, 9.762], [10.074, 9.158, 4.077], [4.047, 3.509, 4.053], [4.62, 7.168, 5.61]]}}, "structure_relaxed_by_dft": {"cubic_cell_side_angstrom": 11.137, "positions_angstrom": {"Hf": [[5.605, 5.071, 8.314], [7.894, 6.135, 10.838], [1.02, 3.959, 5.584], [4.819, 10.522, 9.104], [10.442, 5.688, 1.731]], "O": [[0.577, 6.874, 2.82], [3.524, 1.498, 3.052], [8.97, 0.148, 7.276], [6.165, 0.424, 4.452], [0.715, 1.269, 2.656], [9.675, 1.927, 9.123], [8.737, 2.415, 6.326], [4.27, 6.585, 7.812], [9.496, 7.443, 5.316], [3.13, 9.983, 8.072], [6.029, 3.268, 4.773], [3.612, 4.413, 1.872], [7.037, 4.37, 0.283], [5.805, 2.368, 2.006], [2.735, 3.198, 5.647], [7.897, 10.609, 0.575], [6.185, 5.453, 6.387], [1.224, 5.118, 0.948], [4.496, 1.295, 8.884], [2.244, 6.587, 9.734], [8.645, 6.652, 1.798], [4.92, 10.826, 11.079], [10.181, 9.041, 1.688], [8.436, 1.813, 3.699], [7.189, 3.73, 8.435], [5.324, 8.076, 2.972], [1.98, 1.555, 9.58], [4.249, 8.576, 9.849], [6.703, 7.673, 0.851], [10.026, 3.951, 2.565], [9.313, 5.682, 6.943], [1.052, 9.629, 3.051], [2.89, 8.145, 6.465], [2.349, 10.848, 5.071], [6.493, 1.414, 6.946], [4.23, 3.637, 7.902], [7.301, 7.734, 7.028], [9.633, 8.658, 7.812], [6.719, 6.317, 9.355], [1.41, 4.44, 3.628], [7.896, 8.82, 2.962], [7.875, 9.802, 5.343], [1.8, 4.062, 9.041], [5.704, 10.503, 2.321], [6.703, 7.504, 4.704], [7.918, 5.544, 4.054], [0.59, 0.102, 7.194], [1.115, 8.387, 8.081], [10.887, 2.528, 4.796], [3.151, 10.553, 1.818], [0.193, 7.212, 0.251], [2.796, 7.509, 1.658], [9.621, 1.613, 1.165], [8.811, 8.054, 10.536], [4.637, 4.384, 10.257], [1.444, 9.433, 11.069], [11.105, 3.561, 10.478], [4.162, 2.254, 0.21], [0.857, 5.878, 6.219], [10.298, 0.079, 4.734], [7.345, 1.203, 9.785], [0.403, 8.746, 5.743], [6.595, 10.012, 8.364], [10.908, 6.378, 8.782], [10.162, 10.704, 10.2], [9.787, 5.413, 10.96], [4.975, 9.334, 5.346], [0.221, 2.778, 7.179], [3.556, 5.893, 4.083], [5.839, 5.365, 2.269]], "Ta": [[6.258, 9.616, 4.105], [4.685, 0.809, 1.54], [5.339, 3.919, 0.925], [2.352, 5.712, 2.598], [10.114, 2.18, 2.989], [0.483, 2.504, 9.075], [10.746, 7.113, 6.864], [7.089, 1.863, 5.126], [3.043, 7.816, 8.556], [8.387, 8.882, 1.045], [6.907, 6.77, 2.868], [1.798, 9.776, 6.576], [7.803, 2.055, 8.123], [8.974, 0.8, 10.757], [3.578, 2.826, 9.428], [7.869, 6.239, 5.853], [2.067, 0.144, 3.238], [0.665, 5.434, 10.178], [7.988, 9.458, 7.227], [1.106, 8.487, 1.438], [10.351, 1.103, 6.277]], "Y": [[4.61, 8.78, 0.997], [10.841, 8.699, 9.739], [10.042, 9.136, 4.064], [4.037, 3.501, 4.042], [4.606, 7.145, 5.59]]}}, "run_times": ["melt and quench on the learned potential PET-MAD-S 1.6, 6 runs (98 to 102 atoms): 3,745 to 5,703 s each on 4 vCPUs (Intel Xeon).", "r²SCAN+rVV10 relaxation in VASP, 6 runs (98 to 102 atoms): 320 to 2,792 s each on 16 vCPUs (AMD EPYC, Intel Xeon).", "r²SCAN response to a field in VASP, 4 runs (98 to 102 atoms): 1,035 to 2,921 s each on 16 vCPUs (AMD EPYC, Intel Xeon).", "r²SCAN+rVV10 force constants in VASP, 4 runs (98 to 102 atoms): 418 to 856 s each on 16 vCPUs (AMD EPYC).", "r²SCAN+rVV10 elastic constants in VASP, 6 runs (98 to 102 atoms): 650 to 1,613 s each on 16 vCPUs (AMD EPYC, Intel Xeon).", "HSE06 levels in VASP, 4 runs (98 to 102 atoms): 186 to 432 s each on 16 vCPUs (AMD EPYC, Intel Xeon).", "r²SCAN optical spectrum in VASP, 4 runs (98 to 102 atoms): 627 to 836 s each on 16 vCPUs (AMD EPYC, Intel Xeon).", "r²SCAN response to a field in VASP (again, by damped steps, as the Born charges had missed their sum rule) (102 atoms): 5,066 s on 16 vCPUs (AMD EPYC)."]}